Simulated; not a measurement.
{"formula": "RuSbTe", "space_group": "Pmn2_1", "property": "plasma frequency and Fermi velocity", "method": {"name": "r²SCAN", "program": "The DFT code and BoltzTraP2 26.3.1", "known_error": "In our tests on 28 metals, its plasma frequencies missed the measured ones by 13% in the median and were mostly too high, most of all in the magnets Fe and FeSn, at 1.7 and 2.6 times the measured."}, "notes": ["BoltzTraP2 interpolated the bands from 252 irreducible k-points. The sums over the Fermi surface are at 300 K, without spin–orbit coupling. The plasma frequency is Drude's, unscreened. All electrons are taken to have one mean free path λ, which isn't calculated. Correlations that make electrons heavier are left out."], "caution": "The crystal's structure or ground state is in some doubt; see the notes after the results.", "values": {"plasma_frequency_eV": 2.83, "rms_fermi_velocity_1e5_m_per_s": 3.84, "resistivity_times_mean_free_path_1e-16_ohm_m2": 24.1, "lowest_plasma_frequency_eV": 2.49, "highest_plasma_frequency_eV": 3.13, "resistivity_times_mean_free_path_along_best_axis_1e-16_ohm_m2": 18.5, "resistivity_times_mean_free_path_along_worst_axis_1e-16_ohm_m2": 33.3}, "structure": {"cell": {"a": 3.675, "b": 6.573, "c": 5.613}, "sites": [["Ru", "2a", 0, 0.2466, 0], ["Sb", "2a", 0, 0.6041, 0.2054], ["Te", "2a", 0, 0.883, 0.802]], "relaxed_in": "r²SCAN", "starting_structure": "a calculated one from the Open Quantum Materials Database"}, "ground_state": {"method": "r²SCAN", "program": "dft", "energy_above_hull_meV_per_atom": 92, "magnetic_order": "none"}, "notes_on_the_results": {"notes": ["The plasma frequency is 3.13 eV along a, 2.83 along b and 2.49 along c, with a root mean square of 2.83. On their own k-mesh, these sums have 0.47 states per eV and atom at the Fermi level.", "The resistivity times λ is 18.5 × 10⁻¹⁶ Ω m² along a, 24.6 along b and 33.3 along c, with a harmonic mean of 24.1.", "The remaining notes are on the crystal's structure and ground state.", "The crystal lies 92 meV per atom above another structure of this formula, one from our own calculations in space group P2_1/c.", "Another structure of this formula, one from the Materials Project in space group P2_1/c, lies 74 meV per atom below the crystal."]}, "run_times": {"this_property": ["r²SCAN single point with band energies (6 atoms, 320 k-points, bands at 105 k-points): 34 s on 4 vCPUs (Intel Xeon).", "r²SCAN single point with band energies, 2 runs (6 atoms, 320 k-points): 19 s (bands at 320 k-points) and 25 s (bands at 252 k-points) on 16 vCPUs (Intel Xeon).", "BoltzTraP2, band interpolation and Boltzmann transport, 2 runs (6 atoms, 2 bands): 2 s (105 irreducible k-points) and 2 s (252 irreducible k-points) on 4 vCPUs (AMD EPYC).", "Together these used 14 vCPU-minutes."]}}